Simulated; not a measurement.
{"formula": "Ca2LaPt2", "space_group": "P2_1/m", "property": "orbital make-up of the electronic states", "method": {"name": "r²SCAN, with Löwdin's projections of the states", "program": "our DFT code", "known_error": "In our tests on 61 crystals, our DFT code and VASP agreed within 0.05 eV on a centre and 1 point on a share nine times in ten, but another choice of orbitals often changes a share by 10 to 60% of itself, and typically moves a centre by 0.1 eV, or by 0.3 for an early metal's d and 0.7 for a metal's p."}, "notes": ["Our DFT code projects the states on free atoms' orbitals, made orthogonal by Löwdin's method, and our own script averages over energy, so counts and shares are approximate.", "A shell's centre is the mean energy of the middle 80% of its filled states, over all its element's atoms, and its marks are the means around their 10% and 90% points. Its count includes its share of the bonds, so a formally empty shell has one too.", "Energies are from the Fermi level, and states are counted down to −12 eV, or −17 for La 5d. A shell may have gaps between its marks, so its centre is a mean and needn't be a level. Weight in a distant band can pull a mark far out, and the centre too.", "Densities of states are of both spins, and are converged to about 5%, except beside narrow peaks and in dips. Those at the Fermi level are averaged over about 0.1 eV, so beside a steep edge they take in its tail.", "The rest of the states lies in shells that aren't named, such as most elements' outer s, or in no orbital, as between the atoms. Most metals' empty p shells aren't projected on, so their neighbours' counts and shares take in part of that weight.", "The empty d shell of Ca is projected on for the shares, and not for the counts.", "The d shells of Ca and La are wide enough to take in part of the neighbours' states, so their weight in the filled states and at the Fermi level can be too high.", "The f shell of La is empty in the free atom, so its count is mixed in from other states, and its weight in the filled states and at the Fermi level depends much on the projection.", "These states are calculated without spin–orbit coupling, which would split Pt 5d."], "structure": {"cell": {"a": 5.762, "b": 4.421, "c": 11.17, "beta": 101.51}, "sites": [["Ca", "2e", 0.0498, 0.25, 0.2853], ["Ca", "2e", 0.7123, 0.25, 0.9624], ["La", "2e", 0.4085, 0.25, 0.6282], ["Pt", "2e", 0.503, 0.25, 0.1879], ["Pt", "2e", 0.8558, 0.25, 0.5294]], "relaxed_in": "r²SCAN", "starting_structure": "a calculated one from the Alexandria database"}, "values": {"filled_shells": {"La 5d": {"electrons_per_atom": 2.2, "centre_eV": -2.67, "lower_mark_eV": -4.5, "upper_mark_eV": -0.3}, "La 4f": {"electrons_per_atom": 0.2, "centre_eV": -2.55, "lower_mark_eV": -3.9, "upper_mark_eV": -0.4}, "Pt 5d": {"electrons_per_atom": 9.2, "centre_eV": -3.22, "lower_mark_eV": -4.1, "upper_mark_eV": -2.4}}, "states_at_the_fermi_level_per_eV_per_atom": 0.5, "mean_states_per_eV_per_atom_in_ranges_from_the_fermi_level": {"−1.5 to 0 eV": 0.38, "−0.3 to 0 eV": 0.49, "0 to 0.3 eV": 0.52, "0 to 1.5 eV": 0.75}, "shares_at_the_fermi_level_percent": {"La 5d": 30, "Ca 3d": 27, "Pt 5d": 7, "La 4f": 2, "the rest": 34}, "states_at_the_fermi_level_per_eV_per_atom_of_its_element": {"Ca 3d": 0.33, "La 5d": 0.74, "La 4f": 0.06, "Pt 5d": 0.082}}, "ground_state": {"method": "r²SCAN", "program": "our DFT code", "energy_above_hull_meV_per_atom": 28, "magnetic_order": "none"}, "notes_on_the_results": {"notes": ["Within 1.5 eV of the Fermi level the density of states, per eV and atom and averaged over about 0.1 eV, is highest (1.04) at the upper end of that range. Within 1.5 eV of the Fermi level it is lowest (0.12) at the lower end of that range."]}, "run_times": {"this_property": ["Our DFT code, r²SCAN single point with density of states, 2 runs (10 atoms, 224 k-points, 1,080-point k-mesh for the density of states): 42 to 53 s each on 16 vCPUs (AMD EPYC).", "Of these, the runs added for the analysis of the shells (methods run: r²SCAN) used 11 vCPU-minutes.", "Of these, the runs added for the analysis of the Fermi level (methods run: r²SCAN) used 14 vCPU-minutes.", "A calculation may also rest on runs that weren't added for it."]}}